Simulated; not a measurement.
{"formula": "Ca6SeS5", "space_group": "C2/m", "property": "dielectric response", "method": {"name": "r²SCAN perturbation theory, at 0 K", "program": "dft", "known_error": "In our tests against measurements, in r²SCAN, electronic permittivities of main-group and closed-shell compounds were typically 4% too high (65 crystals), and static ones under 20 were 4% off (85, mostly measured at room temperature)."}, "notes": ["The indices and the reflectance, at normal incidence, hold well below the gap and above the vibrations, and the polarisability is by Clausius and Mossotti's relation. A single permittivity is a mean over directions, and the single index and the reflectance follow from the mean electronic permittivity. The principal indices are listed lowest first, and the birefringence is their spread.", "Tensors have x along a and y in the plane of a and b, and a Born tensor is that of the atom at its site's listed position, with a row for each direction of the field. An element's sites are numbered in the structure's order.", "The listed frequencies are harmonic, at Γ and transverse, with each degenerate set given once. Stability away from Γ wasn't calculated.", "The remaining notes are on the crystal's structure and ground state.", "The gap in r²SCAN is typically 20 to 30% too narrow, by our tests."], "values": {"static_permittivity": 11.0, "electronic_permittivity": 4.68, "ionic_permittivity": 6.28, "refractive_index": 2.16, "principal_refractive_indices": [2.162, 2.163, 2.163], "birefringence": 0.001, "reflectance_below_the_gap": 0.135, "electronic_polarisability_Å3_per_formula_unit": 37.2, "static_permittivity_tensor": [[11.0, 0, 0], [0, 11.0, 0], [0, 0, 11.0]], "electronic_permittivity_tensor": [[4.67, 0, 0], [0, 4.68, 0], [0, 0, 4.68]], "born_charges_e": [{"site": "Ca1", "mean": 2.33, "tensor": [[2.35, 0, -0.03], [0, 2.31, 0], [-0.03, 0, 2.33]]}, {"site": "Ca2", "mean": 2.33, "tensor": [[2.32, 0.02, 0.01], [0.02, 2.34, 0.02], [0.01, 0.02, 2.33]]}, {"site": "Se", "mean": -2.2, "tensor": [[-2.2, 0, 0], [0, -2.21, 0], [0, 0, -2.19]]}, {"site": "S1", "mean": -2.35, "tensor": [[-2.36, 0, 0.01], [0, -2.34, 0], [0.01, 0, -2.36]]}, {"site": "S2", "mean": -2.36, "tensor": [[-2.36, 0, 0], [0, -2.36, 0], [0, 0, -2.34]]}, {"site": "S3", "mean": -2.35, "tensor": [[-2.34, 0, -0.01], [0, -2.36, 0], [-0.01, 0, -2.36]]}], "infrared_active_frequencies_cm-1": [129, 136, 138, 155, 171, 180, 189, 198, 199, 213, 221, 222, 223, 231, 233, 241, 245, 265], "permittivity_that_each_adds": [0.11, 0.11, 0.09, 0.0, 0.03, 0.01, 0.03, 0.12, 0.06, 0.3, 1.72, 1.32, 1.82, 0.01, 0.04, 0.29, 0.17, 0.06], "other_optical_frequencies_cm-1": [153, 155, 160, 165, 166, 168, 208, 211, 214, 217, 235, 237, 248, 251, 276], "highest_polar_longitudinal_frequency_cm-1": 339}, "structure": {"cell": {"a": 7.027, "b": 12.169, "c": 7.025, "beta": 109.48}, "sites": [["Ca", "4i", 0.2548, 0, 0.7464], ["Ca", "8j", 0.2461, 0.3303, 0.7476], ["Se", "2a", 0, 0, 0], ["S", "2d", 0, 0.5, 0.5], ["S", "4g", 0, 0.3334, 0], ["S", "4h", 0, 0.166, 0.5]], "relaxed_in": "r²SCAN", "starting_structure": "a calculated one from the Alexandria database"}, "ground_state": {"method": "r²SCAN", "program": "dft", "energy_above_hull_meV_per_atom": 5, "magnetic_order": "none"}, "notes_on_the_results": {"notes": ["Of the 6.28 that the ions add to the mean permittivity, 1.82 comes from the vibration at 223 cm⁻¹ (kinetic energy 57% S and 41% Ca), 1.72 from that at 221 cm⁻¹ (62% S and 38% Ca) and 1.32 from that at 222 cm⁻¹ (56% Ca and 44% S). The lowest vibration that adds 0.1 or more is at 129 cm⁻¹ (55% Se and 37% Ca), and adds 0.11. The polar vibrations' mean frequency, weighted by what each adds and taken over inverse squares, is 213 cm⁻¹.", "The lowest optical vibration's kinetic energy is 55% Se and 37% Ca, and the highest one's 99% Ca.", "The structure's symmetry forbids piezoelectricity."]}, "run_times": {"this_property": ["r²SCAN DFPT Γ-point phonons, permittivity and Born charges with their ground state (12 atoms, 36 k-points, further k-points of its own for the field's response): 42 s on 16 vCPUs (Intel Xeon)."]}}